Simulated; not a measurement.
{"formula": "RbY(TeO3)2", "space_group": "Pnma", "property": "the gap and the moments in HISS, a hybrid with two range separations", "method": {"name": "a middle-range hybrid, starting from the crystal as relaxed in r²SCAN", "program": "dft", "run_in": "HISS", "in_general": "HISS has exact exchange only at middle range (Lucero et al., 2012). Spin–orbit coupling and zero-point motion are left out. Allowing for those, in our tests it usually beat HSE06 in main-group semiconductors above 1.5 eV (tetrahedral ones mostly within 0.3), copper and silver halides, and wide-gap ionic crystals, though there it stays too narrow. Narrower gaps were too wide, and transition-metal oxides' by up to 3 eV. The DFT code gives the levels and the moments, and our own scripts find the band edges among them.", "caveats": ["The authors of HISS fitted its three parameters partly to the band gaps of a small set of solids, and this crystal may have been among them."]}, "notes": ["The DFT code calculated the crystal as relaxed in r²SCAN, with no atom moved, in HISS, which has exact exchange only at middle range, on PBE: at most 36%, where two electrons are 0.8 Å apart, and none where they meet or are far apart."], "structure": {"cell": {"a": 13.821, "b": 6.062, "c": 8.679}, "sites": [["Rb", "4c", 0.1338, 0.25, 0.0045], ["Y", "4c", 0.4073, 0.25, 0.7875], ["Te", "4c", 0.1954, 0.25, 0.506], ["Te", "4c", 0.4232, 0.25, 0.2165], ["O", "4c", 0.3273, 0.25, 0.5571], ["O", "4c", 0.4778, 0.25, 0.0203], ["O", "8d", 0.0081, 0.5143, 0.8003], ["O", "8d", 0.1985, 0.0131, 0.3691]], "relaxed_in": "r²SCAN", "starting_structure": "a measured one from the Crystallography Open Database"}, "values": {"band_gap_by_HISS_in_eV": 4.75, "excess_of_the_least_direct_gap_over_the_band_gap_by_HISS_in_eV": 0}, "notes_on_the_results": {"notes": ["Band gap (HISS): 4.75 eV, direct, at Γ. r²SCAN's own gap is 3.50 eV, and direct."]}, "run_times": {"this_calculation": ["HISS single point with band energies (40 atoms, 8 k-points, bands at 4 k-points): 2.1 min on 32 vCPUs (AMD EPYC)."]}}